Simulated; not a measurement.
{"defect": "Mg in place of Ga", "passivant": "H", "place": "2.7 Å into the amorphous InGaZnO₄ from interface 1, amorphous InGaZnO₄ under amorphous SiO₂", "stack": "amorphous SiO₂ on amorphous InGaZnO₄", "series": ["H beside an impurity on one Ga site of amorphous InGaZnO₄ (at Ga14) in a stack of amorphous SiO₂ on amorphous InGaZnO₄, by the impurity"], "model": "The clean cell has 245 atoms and is 11.0 × 11.0 Å in the plane. It repeats 14 Å of amorphous InGaZnO₄ and 12 Å of amorphous SiO₂, with no vacuum. The periodic stack has 14 Å of amorphous InGaZnO₄ and 12 Å of amorphous SiO₂, with two abrupt interfaces and no hydrogen. Both glasses were melted and quenched together, with walls to keep their cations from mixing, on the learned potential NEP89, and then annealed on the learned potential PET-MAD, while a restraint kept the layers from polarising along the normal. This one was chosen from 8 that r²SCAN relaxed, by their energies, gaps, built-in fields and odd coordinations. r²SCAN aged it by keeping whichever of 644 local disturbances lowered it, and relaxed its atoms and its period at a fixed area. The disorder of so small a cell leaves a built-in field of about 0.6 V/nm in the amorphous SiO₂, in r²SCAN. It is one model of many possible local structures.", "method": "Plane-wave PAW DFT in our DFT code, with waves that fade out about a cutoff of 510 eV and end at 561, the one k-point (¼, ¼, ¼) and 0.01 eV of Gaussian smearing. The meta-GGA r²SCAN and the screened hybrid HSE06 each relaxed all the atoms, at a fixed lattice. The learned potential PET-MAD, which knows no charge, relaxed 52 starts of the bare defect and 80 with the passivant, and proposed their forms. Rough neutral single points, and then the relaxed states' orbitals, suggested which charges could be stable with the Fermi level between about -0.3 and 2.9 eV on HSE06's scale below. No charge past ±4 was tried, nor past ±2 in a cell that differs from the clean one only by an O atom or an added H. r²SCAN relaxed the likeliest forms, and any that were built by rule, with the charge +3, +2, +1, 0 or −1 when bare and +2, +1 or 0 with the passivant. In each charge that the bare defect or the passivated one held, it also relaxed any new form among the lowest two that another learned potential found from those forms and 32 or more distortions. For the bare and the passivated defect that search had two rounds, whose starts and forms are counted together, repeats included. The second had more and other distortions, and handed up to twice as many forms to r²SCAN. HSE06 relaxed the lowest of them, and further starts. Each charge's lowest state was then solved again with a free spin and a search for lower electronic states. A charge counts only if it stays at the defect, and its periodic images are removed by this study's own solution of Komsa and Pasquarello's model for layered dielectrics. The single points are only of the charges that HSE06 holds. So small a cell can't show a shallow level. A layer's band edges are calculated apart, in the same functional on a k-mesh, and lined up by the potential at its inner atoms. They are the bulk material's, and lack a thin layer's confinement, though a monolayer's are those of the lone sheet. A crystal's have r²SCAN's shift from spin–orbit coupling, which nothing else has, and a glass's lie in the tails of its bands. No energy has vibrations or temperature.", "known_errors": "Against 10 measured activation energies of H₂'s reaction with dangling bonds and of the H's loss, with zero-point terms, HSE06 was 0.35 eV off on average (16% of their size). That missed our marks, but beat predicting no change between like cases. The others' mean misses were: HISS 0.36 eV (17%), r²SCAN 0.39 eV (18%). At the Si and Ge of a channel, its barriers counted from H₂ in the gas were on average 0.33 eV too low (21%), and its energies to free an H atom 0.48 eV too high (18%). Some of the measured barriers count from H₂ dissolved in the oxide, which could move that first error by 0.1 eV (6%) either way. Those are all in Si, SiGe, SiC or SiO₂, and no other material's, passivant's or step's energy was checked. r²SCAN's anharmonic X–H stretches were on average 2.6% from 12 measured ones, some of them on free surfaces. That failed our check, as it did no better between like cases than predicting no change. Against 10 measured levels of dangling bonds at Si and SiC under SiO₂, HSE06 was 0.58 eV off on average (28% of the gap). That failed our check, as it did no better between like cases than predicting no change. On Si its +1/0 levels were on average 0.31 eV too low (28%), and its 0/−1 levels 0.13 eV too high (12%). On SiC those of a C adatom over a second-layer C, which may not be the measured centre, were 2.01 eV too high (62%). Against 46 measured levels of main-group defects in bulk crystals, placed in the middle of such stacks' channels, HSE06 gave a value for 43, and was 0.13 eV off on average (7% of the gap). That missed our marks, but beat predicting no change between like cases. Against 24 measured levels of transition metals placed likewise, HSE06 was 0.18 eV off on average (13% of the gap). That passed our check. Against 9 measured levels in insulators, which are less surely assigned, HSE06 gave a value for 7, and was 0.54 eV off on average (8% of the insulator's calculated gap), mostly too low. That missed our marks, but beat predicting no change between like cases. Against 36 measured valence offsets at insulators, HSE06 was 0.73 eV off on average (36% of their size), mostly too low. That missed our marks, but beat predicting no change between like cases. HSE06's isotropic hyperfine couplings were a median of 22% from 9 measured ones. That missed our marks, but beat predicting no change between like cases. This stack's HSE06 barrier for holes from amorphous InGaZnO₄ into amorphous SiO₂, as a mean over its interfaces, is 0.81 eV (51%) under one laboratory's measurement. A 4×4 k-mesh moved r²SCAN's formation energies of seven defects by up to 0.03 eV (about 1%) in a stack on Si that is 12 Å wide, and a Si vacancy's by 0.18 eV (about 5%) in one of 11 Å. The search for forms had one round unless the method says two, and it can miss a lower one, above all in a glass. After one round, a harder search put some charge over 0.1 eV lower in r²SCAN in 18 of 70 random defects, by 0.55 eV on average (19% of those formation energies) and up to 1.3. After two, a third round did so in 8 of 50 others, by 0.47 eV on average (23% of those formation energies) and up to 1.0. A state with fewer than two unpaired electrons had our DFT code's light search for lower electronic states, and its standard one lowered none of 180 such states. In 139 defects, VASP's r²SCAN levels on the same structures differed by 0.02 eV on average (0.8% of the first layer's HSE06 gap). In 73 cases drawn at random, a wider search from another seed found a passivated form over 0.1 eV lower in r²SCAN for 21, by up to 3.44 eV (74% of its binding energy). In 69 cases, VASP's r²SCAN binding energy on the same structures differed by 0.03 eV on average (0.5%).", "notes": ["The lone interstitial: In HSE06's charge +1 it brings the new bonds Zn45–O140 and O225–H246.", "Bare: In HSE06's charge +1 the stack's own anions have bonded to each other (O61–O123), which takes two holes. A level that makes such a bond may be the stack's own, and the search reaches it beside only some defects.", "Bare: A level within about 1 eV of an edge of amorphous InGaZnO₄ may be that of a carrier which the glass traps by itself, beside the defect.", "With the passivant: In HSE06's charge +2 the stack's own anions have bonded to each other (O61–O123), which takes two holes. A level that makes such a bond may be the stack's own, and the search reaches it beside only some defects.", "With the passivant: A level within about 1 eV of an edge of amorphous InGaZnO₄ may be that of a carrier which the glass traps by itself, beside the defect."], "conventions": "Edges, levels and orbitals count from each functional's own valence edge of amorphous InGaZnO₄, where that layer comes nearest to the bare defect, though a lone interstitial inside that layer counts from the edge at its own place. A built-in field makes that edge vary with depth, which moves any energy that changes the charge. A binding energy is what it takes to remove the passivant, and a reaction energy is negative where passivation gives energy off. An energy at an edge or at mid-gap has the Fermi level there in amorphous InGaZnO₄, and each defect in its lowest held charge. Atoms keep their numbers in the clean stack, added ones follow those, and z runs across the layers. Each near atom is at its periodic image nearest the defect, so a bond may cross the cell's edge. An IAO charge is an atom's charge in our DFT code's intrinsic atomic orbitals.", "band_edges_eV": {"HSE06": {"amorphous InGaZnO₄": {"valence": 0.0, "conduction": 2.62}, "amorphous SiO₂": {"valence": -0.37, "conduction": 7.1}}, "HISS": {"amorphous InGaZnO₄": {"valence": 0.0, "conduction": 3.55}, "amorphous SiO₂": {"valence": -0.5, "conduction": 8.05}}, "TASK": {"amorphous InGaZnO₄": {"valence": 0.0, "conduction": 2.47}, "amorphous SiO₂": {"valence": -0.56, "conduction": 7.93}}, "r²SCAN": {"amorphous InGaZnO₄": {"valence": 0.0, "conduction": 1.51}, "amorphous SiO₂": {"valence": -0.38, "conduction": 5.99}}}, "binding_energy_eV": {"against a free H atom": {"with both in charge +1": {"HSE06": 4.07, "HISS": 4.24, "r²SCAN": 4.27}, "with both in charge 0": {"HSE06": 5.01, "HISS": 5.17, "r²SCAN": 4.87}, "at the valence edge": {"HSE06": 5.21, "HISS": 5.81, "r²SCAN": 4.54}, "at mid-gap": {"HSE06": 4.7, "HISS": 4.79, "r²SCAN": 4.38}, "at the conduction edge": {"HSE06": 3.39, "HISS": 3.01, "r²SCAN": 3.62}}, "against interstitial H, as found at one place 6.0 Å into the amorphous InGaZnO₄": {"at the valence edge, where HSE06 gives that the charge +1": {"HSE06": -0.3, "r²SCAN": -0.08}, "at mid-gap, where HSE06 gives that the charge +1": {"HSE06": 0.49, "r²SCAN": 0.51}, "at the conduction edge, where HSE06 gives that the charge +1": {"HSE06": 0.49, "r²SCAN": 0.51}}}, "reaction_energy_at_mid-gap_eV": {"exchanging atoms with H₂ molecules": {"HSE06": -2.43, "HISS": -2.53, "r²SCAN": -2.04}}, "effect on the gap of amorphous InGaZnO₄": {"bare, it has a deep level in the gap; with the passivant, it has a deep level in the gap": ["HSE06", "HISS"], "bare, it has a deep level in the gap; with the passivant, it is neutral across the gap": ["TASK", "r²SCAN"]}, "lowest_held_charges_as_the_Fermi_level_rises_through_that_gap": {"bare": {"HSE06": ["+1", "−1"], "HISS": ["+1", "−1"], "TASK": ["+1", "−1"], "r²SCAN": ["+1", "−1"]}, "passivated": {"HSE06": ["+2", "0"], "HISS": ["+2", "0"], "TASK": ["0"], "r²SCAN": ["0"]}}, "charge_transition_levels_eV": {"bare": {"+1/0, which are never the lowest together in HSE06": {"HSE06": 1.38, "HISS": 1.71, "TASK": 0.25, "r²SCAN": 0.33}, "+1/−1": {"HSE06": 1.19, "HISS": 1.55, "TASK": 0.16, "r²SCAN": 0.29}, "0/−1, which are never the lowest together in HSE06": {"HSE06": 1.0, "HISS": 1.39, "TASK": 0.07, "r²SCAN": 0.26}}, "passivated": {"+2/+1, which are never the lowest together in HSE06": {"HSE06": 1.14, "HISS": 1.57, "TASK": -0.06, "r²SCAN": 0.04}, "+2/0": {"HSE06": 0.79, "HISS": 1.17, "TASK": -0.27, "r²SCAN": -0.12}, "+1/0, which are never the lowest together in HSE06": {"HSE06": 0.43, "HISS": 0.78, "TASK": -0.48, "r²SCAN": -0.27}}}, "agreement_of_the_functionals": {"spread_of_the_binding_energy_at_mid-gap": "0.41 eV, or 9% of HSE06's binding energy", "all_give_the_reaction_with_the_elements_one_sign": true}, "bare_at_mid-gap_in_HSE06": [{"charge": "−1", "net_spin_moment_mu_B": 0, "atoms": [{"atom": "Mg246", "bonds_angstrom": {"O123": 1.964, "O72": 1.966, "O130": 1.999, "O61": 2.042}, "bond_angles_degrees": [99.2, 103.7, 104.4, 108.2, 111.1, 128.2], "iao_charge": 1.65}, {"atom": "Zn49", "bonds_angstrom": {"O203": 1.982, "O61": 2.06, "O226": 2.08, "O100": 2.118}, "bond_angles_degrees": [78.1, 89.5, 108.2, 118.5, 119.5, 141.7], "iao_charge": 1.52, "iao_charge_in_the_clean_stack": 1.52}, {"atom": "O178", "bonds_angstrom": {"Ga11": 1.864, "Zn41": 1.912, "In24": 2.086}, "bond_angles_degrees": [103.3, 120.0, 127.9], "iao_charge": -1.02, "iao_charge_in_the_clean_stack": -1.03}, {"atom": "Zn50", "bonds_angstrom": {"O70": 1.927, "O209": 2.0, "O78": 2.036, "O220": 2.066}, "bond_angles_degrees": [80.9, 84.9, 103.9, 116.3, 127.7, 150.4], "iao_charge": 1.52, "iao_charge_in_the_clean_stack": 1.53}, {"atom": "O114", "bonds_angstrom": {"Ga17": 1.938, "In24": 2.107, "In31": 2.107}, "bond_angles_degrees": [95.1, 98.8, 141.9], "iao_charge": -0.9, "iao_charge_in_the_clean_stack": -0.94}, {"atom": "Zn54", "bonds_angstrom": {"O205": 1.967, "O62": 1.973, "O108": 2.16, "O61": 2.184}, "bond_angles_degrees": [79.0, 82.3, 106.9, 115.6, 124.5, 128.4], "iao_charge": 1.52, "iao_charge_in_the_clean_stack": 1.52}, {"atom": "O224", "bonds_angstrom": {"Ga5": 1.853, "Ga13": 1.884, "In40": 2.354}, "bond_angles_degrees": [97.0, 97.6, 110.8], "iao_charge": -0.84, "iao_charge_in_the_clean_stack": -0.92}], "new_bonds_angstrom": {"In37–O130": 2.29, "In40–O224": 2.35, "Zn49–O61": 2.06, "Zn54–O108": 2.16, "O61–Mg246": 2.04, "O72–Mg246": 1.97, "O123–Mg246": 1.96, "O130–Mg246": 2.0}, "broken_bonds_angstrom": {"Zn49–O178": 2.51, "Zn50–O114": 2.59, "Zn54–O224": 2.85}, "largest_move_of_a_host_atom_angstrom": {"within 5 Å": 0.54, "beyond": 0.3}, "included_correction_for_periodic_images_eV": 0.01}], "passivated_in_HSE06": [{"charge": "+2", "net_spin_moment_mu_B": 0, "atoms": [{"atom": "Mg246", "bonds_angstrom": {"O130": 1.963, "O61": 1.978, "O72": 1.985, "O128": 2.209}, "bond_angles_degrees": [88.3, 97.4, 98.0, 100.7, 129.6, 150.2], "iao_charge": 1.68}, {"atom": "H247", "bonds_angstrom": {"O130": 0.972}, "iao_charge": 0.37}, {"atom": "Zn54", "bonds_angstrom": {"O62": 1.964, "O205": 2.025, "O108": 2.071, "O224": 2.073}, "bond_angles_degrees": [85.3, 102.6, 107.1, 117.2, 118.2, 126.6], "iao_charge": 1.51, "iao_charge_in_the_clean_stack": 1.52}, {"atom": "O61", "bonds_angstrom": {"O123": 1.456, "Ga11": 1.91, "Mg246": 1.978}, "bond_angles_degrees": [105.2, 121.1, 125.0], "iao_charge": -0.57, "iao_charge_in_the_clean_stack": -0.92}, {"atom": "Zn56", "bonds_angstrom": {"O63": 1.913, "O67": 1.958, "O194": 2.003, "O105": 2.099}, "bond_angles_degrees": [74.8, 80.0, 101.0, 104.3, 153.9, 178.5], "iao_charge": 1.54, "iao_charge_in_the_clean_stack": 1.55}, {"atom": "O130", "bonds_angstrom": {"H247": 0.972, "Mg246": 1.963, "In36": 2.254, "In37": 2.341}, "bond_angles_degrees": [93.0, 94.4, 98.9, 102.7, 129.0, 129.5], "iao_charge": -0.89, "iao_charge_in_the_clean_stack": -0.93}], "new_bonds_angstrom": {"In37–O130": 2.34, "Zn52–O188": 2.2, "Zn54–O108": 2.07, "O61–O123": 1.46, "O61–Mg246": 1.98, "O72–Mg246": 1.98, "O128–Mg246": 2.21, "O130–Mg246": 1.96, "O130–H247": 0.97}, "broken_bonds_angstrom": {"Zn54–O61": 3.67, "Zn56–O130": 3.27}, "largest_move_of_a_host_atom_angstrom": {"within 5 Å": 1.01, "beyond": 0.62}, "included_correction_for_periodic_images_eV": 0.17}, {"charge": "+1", "net_spin_moment_mu_B": 1, "atoms": [{"atom": "Mg246", "bonds_angstrom": {"O72": 1.93, "O61": 1.933, "O123": 1.971, "O130": 1.996}, "bond_angles_degrees": [73.7, 95.2, 107.4, 110.0, 130.4, 138.3], "iao_charge": 1.67}, {"atom": "H247", "bonds_angstrom": {"O130": 0.978}, "iao_charge": 0.38}, {"atom": "O123", "bonds_angstrom": {"Mg246": 1.971, "In25": 2.184, "In30": 2.196}, "bond_angles_degrees": [94.6, 103.7, 148.7], "iao_charge": -0.74, "iao_charge_in_the_clean_stack": -0.85}, {"atom": "O61", "bonds_angstrom": {"Ga11": 1.837, "Mg246": 1.933, "Zn49": 2.122}, "bond_angles_degrees": [97.4, 129.5, 132.9], "iao_charge": -0.94, "iao_charge_in_the_clean_stack": -0.92}, {"atom": "Zn54", "bonds_angstrom": {"O62": 1.984, "O205": 2.007, "O224": 2.138, "O108": 2.146}, "bond_angles_degrees": [81.0, 101.3, 107.1, 112.1, 118.7, 135.5], "iao_charge": 1.51, "iao_charge_in_the_clean_stack": 1.52}, {"atom": "Zn56", "bonds_angstrom": {"O63": 1.909, "O67": 1.954, "O194": 2.007, "O105": 2.091}, "bond_angles_degrees": [74.8, 79.3, 101.9, 104.1, 152.7, 178.8], "iao_charge": 1.54, "iao_charge_in_the_clean_stack": 1.55}, {"atom": "O130", "bonds_angstrom": {"H247": 0.978, "Mg246": 1.996, "In37": 2.33, "In36": 2.364}, "bond_angles_degrees": [93.1, 100.0, 106.1, 110.1, 118.0, 123.6], "iao_charge": -0.9, "iao_charge_in_the_clean_stack": -0.93}], "new_bonds_angstrom": {"In37–O130": 2.33, "Zn49–O61": 2.12, "Zn54–O108": 2.15, "O61–Mg246": 1.93, "O72–Mg246": 1.93, "O123–Mg246": 1.97, "O130–Mg246": 2.0, "O130–H247": 0.98}, "broken_bonds_angstrom": {"Zn54–O61": 3.07, "Zn56–O130": 3.18}, "largest_move_of_a_host_atom_angstrom": {"within 5 Å": 0.72, "beyond": 0.42}, "hirshfeld_spins": {"O123": 0.59, "O61": 0.36}, "hyperfine_couplings_MHz": [{"atom": "O123", "isotope": "O-17", "isotropic": -53.8, "principal_values": [-249.3, 43.4, 44.4]}, {"atom": "O61", "isotope": "O-17", "isotropic": -60.9, "principal_values": [-187.6, 1.9, 2.9]}, {"atom": "Ga11", "isotope": "Ga-69", "isotropic": -57.0, "principal_values": [-58.8, -58.1, -54.1]}, {"atom": "O205", "isotope": "O-17", "isotropic": -5.1, "principal_values": [-12.9, -1.2, -1.2]}], "localised_orbitals": [{"eV": 2.07, "spin": "down", "filling": 0.0, "share_on_the_near_atoms": 0.88, "largest_shares": {"O123": 0.54, "O61": 0.32}}], "included_correction_for_periodic_images_eV": 0.05}, {"charge": "0", "net_spin_moment_mu_B": 0, "atoms": [{"atom": "Mg246", "bonds_angstrom": {"O72": 1.943, "O130": 1.968, "O61": 1.983, "O123": 2.082}, "bond_angles_degrees": [96.5, 100.5, 102.9, 106.2, 111.2, 133.5], "iao_charge": 1.66}, {"atom": "H247", "bonds_angstrom": {"O123": 0.974}, "iao_charge": 0.36}, {"atom": "Zn49", "bonds_angstrom": {"O203": 1.989, "O61": 2.053, "O226": 2.085, "O100": 2.095}, "bond_angles_degrees": [78.2, 88.5, 111.7, 119.2, 120.1, 140.0], "iao_charge": 1.52, "iao_charge_in_the_clean_stack": 1.52}, {"atom": "O178", "bonds_angstrom": {"Ga11": 1.855, "Zn41": 1.898, "In24": 2.078}, "bond_angles_degrees": [103.5, 121.1, 127.7], "iao_charge": -1.02, "iao_charge_in_the_clean_stack": -1.03}, {"atom": "Zn50", "bonds_angstrom": {"O70": 1.936, "O209": 2.005, "O78": 2.036, "O220": 2.075}, "bond_angles_degrees": [79.8, 85.1, 103.0, 114.5, 125.7, 155.4], "iao_charge": 1.52, "iao_charge_in_the_clean_stack": 1.53}, {"atom": "O114", "bonds_angstrom": {"Ga17": 1.957, "In24": 2.101, "In31": 2.11}, "bond_angles_degrees": [94.5, 98.1, 143.5], "iao_charge": -0.9, "iao_charge_in_the_clean_stack": -0.94}, {"atom": "Zn54", "bonds_angstrom": {"O205": 1.964, "O62": 1.964, "O108": 2.134, "O61": 2.291}, "bond_angles_degrees": [76.8, 82.5, 109.2, 114.3, 123.8, 127.0], "iao_charge": 1.52, "iao_charge_in_the_clean_stack": 1.52}, {"atom": "O224", "bonds_angstrom": {"Ga5": 1.851, "Ga13": 1.885, "In40": 2.441}, "bond_angles_degrees": [95.0, 95.1, 110.4], "iao_charge": -0.85, "iao_charge_in_the_clean_stack": -0.92}], "new_bonds_angstrom": {"In37–O130": 2.31, "In40–O224": 2.44, "Zn49–O61": 2.05, "Zn54–O108": 2.13, "O61–Mg246": 1.98, "O72–Mg246": 1.94, "O123–Mg246": 2.08, "O123–H247": 0.97, "O130–Mg246": 1.97}, "broken_bonds_angstrom": {"Zn49–O178": 2.53, "Zn50–O114": 2.48, "Zn54–O224": 2.77}, "largest_move_of_a_host_atom_angstrom": {"within 5 Å": 0.57, "beyond": 0.26}, "included_correction_for_periodic_images_eV": -0.01, "near_atoms_angstrom": {"O123": [-0.54, -0.72, 0.57], "H247": [0.24, -0.49, 1.1], "Mg246": [-0.24, 0.49, -1.1], "O130": [0.88, 1.94, -0.39], "O72": [0.93, -0.64, -2.15], "O243": [1.95, 0.02, 1.64], "O61": [-2.11, 0.41, -1.77], "In25": [-0.33, -2.83, -0.19], "Zn56": [0.41, 2.43, 1.52], "Zn53": [2.6, -1.65, 0.66], "In30": [-2.27, -1.25, 1.94], "O203": [-1.31, -2.28, -2.07], "O83": [1.69, -2.93, -0.49], "Si174": [1.66, -0.03, 3.25], "Ga11": [-3.43, 1.24, -0.74], "O105": [0.59, 1.16, 3.54], "Ga5": [0.04, -1.6, -3.43], "O107": [-1.67, -0.2, 3.51], "O184": [0.16, -3.35, 2.01], "O244": [1.01, -1.47, 3.59], "Zn49": [-3.06, -1.35, -2.21], "O224": [-1.22, -0.83, -4.56], "Zn54": [-2.85, 1.27, -3.76], "O209": [4.22, 2.61, -0.88], "O178": [-4.85, 0.23, -1.37], "O205": [-3.87, 2.28, -2.43], "Zn41": [5.26, -1.2, -0.49], "O70": [2.23, 4.95, -1.13], "O226": [-4.8, -2.39, -1.72], "O62": [-1.83, 2.38, -5.02], "O100": [-3.94, -1.63, -4.09], "In24": [5.1, 1.56, -2.57], "Zn50": [3.88, 4.3, -1.91], "Ga13": [-2.32, -2.15, -5.32], "In40": [0.28, -0.66, -6.47], "O108": [-4.79, 0.9, -4.56], "O114": [4.52, 3.04, -3.95], "O220": [-5.21, 4.69, -1.2], "O78": [3.34, 5.39, -3.54], "Ga17": [4.95, 1.96, -5.52], "In31": [5.04, 4.93, -4.73]}}], "hydrogen's_vibrations_in_r²SCAN": {"charge": "0", "stretches_with_only_that_bond's_atoms_moving_per_cm": [{"bond": "O123–H247", "length_angstrom": 0.978, "with_H": {"harmonic": 3479, "anharmonic_fundamental": 3227}, "with_D": {"harmonic": 2533, "anharmonic_fundamental": 2400}}], "harmonic_modes_of_its_H_with_all_other_atoms_held_per_cm": [892, 912, 3377], "their_zero_point_energy_eV": {"H": 0.321, "D": 0.227}}, "higher_forms_with_the_passivant": {"charge +2": {"HSE06": [{"eV_higher": 0.07, "net_spin_moment_mu_B": 0, "new_bonds_angstrom": {"Ga5–O89": 2.11, "Ga13–O74": 1.92, "In28–O212": 2.32, "In32–O65": 2.22, "In37–O130": 2.2, "Zn52–O188": 2.17, "Zn54–O108": 2.03, "O61–O123": 1.46, "O61–Mg246": 2.07, "O72–Mg246": 1.99, "O128–Mg246": 2.49, "O130–Mg246": 1.97, "O224–Mg246": 2.28, "O224–H247": 0.97}, "broken_bonds_angstrom": {"Ga4–O74": 2.36, "Ga7–O68": 2.54, "Ga13–O224": 3.41, "In28–O223": 2.79, "In32–O237": 2.71, "Zn54–O61": 3.65}}], "r²SCAN": [{"eV_higher": 0.12, "net_spin_moment_mu_B": 0, "new_bonds_angstrom": {"Ga19–O83": 1.98, "In28–O212": 2.25, "Zn52–O188": 2.2, "Zn53–O223": 2.11, "Zn54–O108": 2.1, "O61–O123": 1.49, "O61–Mg246": 2.07, "O72–Mg246": 1.98, "O128–Mg246": 2.35, "O130–Mg246": 1.89, "O208–H247": 0.97, "O214–Mg246": 2.32}, "broken_bonds_angstrom": {"In28–O223": 2.9, "Zn53–O83": 2.47, "Zn54–O61": 3.6}}, {"eV_higher": 0.64, "net_spin_moment_mu_B": 0, "new_bonds_angstrom": {"In28–O212": 2.41, "Zn54–O108": 2.06, "O61–O123": 1.5, "O61–Mg246": 2.12, "O72–Mg246": 2.14, "O72–H247": 0.98, "O128–Mg246": 2.13, "O130–Mg246": 1.9, "O214–Mg246": 2.24}, "broken_bonds_angstrom": {"In28–O223": 2.63, "Zn54–O61": 3.56}}]}, "charge 0": {"HSE06": [{"eV_higher": 0.15, "net_spin_moment_mu_B": 0, "new_bonds_angstrom": {"Zn54–O108": 2.12, "O61–Mg246": 1.93, "O61–H247": 0.99, "O72–Mg246": 1.95, "O123–Mg246": 1.92, "O130–Mg246": 1.94}, "broken_bonds_angstrom": {"Zn54–O61": 3.03}}], "r²SCAN": [{"eV_higher": 0.19, "net_spin_moment_mu_B": 0, "new_bonds_angstrom": {"Zn54–O108": 2.12, "O61–Mg246": 1.93, "O61–H247": 0.99, "O72–Mg246": 1.95, "O123–Mg246": 1.92, "O130–Mg246": 1.95}, "broken_bonds_angstrom": {"Zn54–O61": 3.02}}, {"eV_higher": 0.28, "net_spin_moment_mu_B": 0, "new_bonds_angstrom": {"Zn49–O61": 2.08, "O61–Mg246": 1.97, "O72–Mg246": 1.96, "O123–Mg246": 1.93, "O130–Mg246": 2.08, "O130–H247": 0.98}, "broken_bonds_angstrom": {"Zn49–O178": 2.44, "Zn56–O130": 3.04}}, {"eV_higher": 0.42, "net_spin_moment_mu_B": 0, "new_bonds_angstrom": {"Zn49–O61": 2.06, "Zn54–O108": 2.19, "O61–Mg246": 1.98, "O72–Mg246": 1.92, "O123–H247": 1.0, "O130–Mg246": 1.91, "Mg246–H247": 2.0}, "broken_bonds_angstrom": {"Zn49–O178": 2.44, "Zn54–O61": 2.79}}, {"eV_higher": 0.54, "net_spin_moment_mu_B": 0, "new_bonds_angstrom": {"Zn54–O108": 2.13, "O61–H247": 1.01, "O72–Mg246": 1.93, "O123–Mg246": 2.0, "O130–Mg246": 1.91, "Mg246–H247": 1.96}, "broken_bonds_angstrom": {"Zn54–O61": 3.06}}, {"eV_higher": 0.73, "net_spin_moment_mu_B": 0, "new_bonds_angstrom": {"In26–O202": 2.37, "In40–O224": 2.44, "Zn49–O61": 2.0, "Zn54–O108": 2.1, "O61–Mg246": 1.98, "O72–Mg246": 1.93, "O123–Mg246": 1.94, "O130–Mg246": 1.99, "O130–H247": 0.98}, "broken_bonds_angstrom": {"In30–O202": 2.93, "In36–O130": 3.37, "Zn49–O178": 2.84, "Zn50–O114": 2.64, "Zn54–O224": 2.84, "Zn56–O105": 2.59}}, {"eV_higher": 0.98, "net_spin_moment_mu_B": 0, "new_bonds_angstrom": {"In26–O202": 2.4, "In40–O224": 2.42, "Zn49–O61": 2.03, "Zn54–O108": 2.12, "O61–Mg246": 2.02, "O72–Mg246": 2.14, "O72–H247": 1.07, "O123–Mg246": 1.96, "O130–Mg246": 2.0}, "broken_bonds_angstrom": {"In30–O202": 2.92, "Zn49–O178": 2.67, "Zn50–O114": 2.7, "Zn54–O224": 2.83}}]}}, "run_times": ["r²SCAN relaxation in our DFT code, 82 runs (245 to 246 atoms): 71 to 2,360 s each on 16 vCPUs (AMD EPYC, Intel Xeon, Intel Xeon 6975P-C).", "search of the defect's forms with the learned potential PET-MAD, 6 runs (245 to 246 atoms): 139 to 546 s each on 16 vCPUs (AMD EPYC, Intel Xeon).", "r²SCAN single point with a search for lower states in our DFT code, 13 runs (245 to 246 atoms): 120 to 359 s each on 16 vCPUs (AMD EPYC, Intel Xeon).", "r²SCAN rough single points on the proposed forms in our DFT code, 19 runs (245 to 246 atoms): 71 to 293 s each on 16 vCPUs (AMD EPYC, AMD EPYC 9755, Intel Xeon, Intel Xeon 6975P-C).", "relaxations with a learned potential, and not DFT, 12 runs (245 to 246 atoms): 4 to 20 s each on one shared H100.", "HSE06 relaxation in our DFT code, 6 runs (245 to 246 atoms): 16 to 69 s each on one H200.", "HSE06 single point with a search for lower states in our DFT code, 2 runs (245 to 246 atoms): 36 to 39 s each on one H200.", "HSE06 relaxation in our DFT code, 9 runs (245 to 246 atoms): 420 to 1,261 s each on 16 vCPUs (AMD EPYC, Intel Xeon).", "HSE06 single point with a search for lower states in our DFT code, 3 runs (245 atoms): 1,178 to 2,521 s each on 32 vCPUs (AMD EPYC 9755, Intel Xeon).", "HISS single point with a search for lower states in our DFT code, 6 runs (245 to 246 atoms): 892 to 1,474 s each on 32 vCPUs (AMD EPYC, Intel Xeon).", "HISS single point with a search for lower states in our DFT code (245 atoms): 61 s on one H200.", "TASK single point with a search for lower states in our DFT code, 7 runs (245 to 246 atoms): 119 to 717 s each on 16 vCPUs (AMD EPYC, Intel Xeon).", "HSE06 single point with a search for lower states in our DFT code, 4 runs (246 atoms): 37 to 44 s each on one H100.", "r²SCAN displacements of hydrogen in our DFT code (246 atoms): 412 s on 16 vCPUs (Intel Xeon).", "HSE06 relaxation in our DFT code (246 atoms): 61 s on one H100."]}